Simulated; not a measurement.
{"subject": "CdTe with Cu on 3.12% of the Cd sites (4.5×10²⁰ cm⁻³)", "series": ["Dopants on 3.12% of the Cd sites of CdTe (4.5×10²⁰ cm⁻³)", "Cu on Cd in CdTe"], "host": {"name": "CdTe", "space_group": "F-43m", "conventional_vectors_ang": {"a": [6.517, 0.0, 0.0], "b": [0.0, 6.517, 0.0], "c": [0.0, 0.0, 6.517]}, "about": "Its lattice was relaxed beforehand in our DFT code, with r²SCAN+rVV10.", "conduction_edge_at": "Γ", "valence_edge_at": "Γ"}, "cell": {"about": "One neutral dopant in a periodic cell with the undoped lattice, so the dopants form an ordered array, all of them substitutional, with no pairs, clusters or compensating defects. It doesn't show whether so much can be dissolved, or how much of it would be active in a real sample. In particular, one neutral dopant can't form a negative DX centre by taking another's electron.", "formula": "Cd31Te32Cu", "nearest_dopants_apart_ang": 13.0, "vectors_ang": [[13.034, 0.0, 0.0], [0.0, 13.034, 0.0], [0.0, 0.0, 13.034]]}, "structure": {"method": "r²SCAN in VASP 6.6.1 (our patched build), on a k-mesh of 3×3×3, through Γ, with our own optimiser. PBEsol first relaxed 6 starts with no symmetry in a cell of 64 atoms: the dopant on its site, with its neighbours moved out or in, with a bond broken in either of two ways, and shaken. r²SCAN then relaxed the lowest few there, each with the symmetry that it nearly had, and the best once more with no symmetry and a bond stretched. A form with less symmetry is taken only if it's lower by about 0.03 eV. In r²SCAN, a dopant whose valence differs from the replaced atom's began with a moment, and unless one is given lost it, or was lower without it. A hybrid's own relaxation, which wasn't run, might trap a carrier that this leaves free.", "site": "Cd site, beside 4 Te", "point_group": "-43m", "keeps_the_site's_symmetry": true, "dopant's_move_ang": 0.0, "bonds_ang": ["Te 2.598", "Te 2.598", "Te 2.598", "Te 2.598"], "the_replaced_atom's_bonds_ang": ["Te 2.822", "Te 2.822", "Te 2.822", "Te 2.822"], "atoms_near_the_dopant_ang": ["Cu 0.000 0.000 0.000", "Te 1.500 1.500 1.500", "Te 1.500 -1.500 -1.500", "Te -1.500 1.500 -1.500", "Te -1.500 -1.500 1.500"]}, "lattice_strain": {"method": "r²SCAN in VASP 6.6.1 (our patched build): the doped cell's stress, less the undoped cell's and corrected for the plane waves' cutoff and the forces left on its atoms, over the host's stiffness. This is the strain that would free the cell, to first order, averaged over the dopant's orientations. It includes the free carriers' own effect. The bands below are at the undoped lattice, and the gap's further change is the undoped host's under this strain, in r²SCAN.", "known_error": "Against measured lattices, for 17 dopants in Si, Ge, diamond, GaAs, GaSb and two oxides, the median error in the strain over the dopants' density was 0.25 Å³, or 9%, with every sign right, which passed our check. In those oxides, Nb's in SrTiO₃ was 1% too large, and Sn's in In₂O₃ 37% too small. It has no layered host.", "mean_linear_strain_percent": -0.364, "linear_strain_over_the_dopants'_density_ang3": -8.07, "gap's_further_change_eV": 0.035}, "bands": {"method": "Each method is a self-consistent run in VASP 6.6.1 (our patched build) on the structure above, with a Gaussian smearing of 0.08 eV and no spin–orbit coupling. Our own script unfolds its orbitals by projecting them on the host's Bloch states. A doped cell's band edge is where most of the weight of the host's edge state has gone, so the dopant's own states may lie in the gap beyond it. Where the dopant splits degenerate states, an edge or valley is the mean of those that fold onto one k-point of the cell. Changes are from the same cell with no dopant, and an edge's own shift is against the mean potential at the cores of the host's atoms beyond the dopant's neighbours. A share on an atom is that of the weight within all the atoms' spheres. Carriers count as free where over half of their orbital (or 35%, if that gives a whole number of them) lies on the host's few states nearest the edge, or nearly all on its nearest dozen, and the edge itself holds some. Two filled orbitals that share one such state evenly count as one. The plane waves reach 430 eV, with the PAW files Cd_GW, Cu_GW and Te_GW. The undoped host's Fermi surface for that many carriers comes from fine k-meshes of its primitive cell, in the same method, at 0 K, and gives the rigid bands' values. The unfolded band's shift and slope at 4 pairs of k-points then give the values with the dopant, and those with the same carriers in a uniform background in its place. Those points lie away from the array's Bragg planes, on HSE06's surface for the nearest of 0.5, 1, 2 or 3 carriers in the cell. An ordered array also slows an orbital just by mixing in the host's states that it folds nearby, as a random alloy wouldn't. So the slope is divided by that which the same mixture of up to 14 of the nearest would have in the rigid bands. The Fermi level and the edges keep the array's repulsion between those states, except among nearly level ones, whose mean is taken. The optical mass is ne²/ε₀ωp², with ωp unscreened, so a measured plasma edge lies lower by about √ε∞. It has no enhancement by phonons. None of these functionals has the carriers' dynamical screening, which narrows a real doped crystal's gap, and only the hybrid has part of their exchange. The absorption edge is the lowest vertical transition that the carriers don't block, whether or not it's allowed, with no excitons or band tails. The band that holds no carriers is taken to shift as its edge does. The array folds host states near the valence edge onto each other, and the dopant's self-consistent potential mixes them. The scattering potential is the root-mean-square matrix element between those that first become nearly level, about 0.18 eV from the edge and 0.48 Å⁻¹ apart, times the cell's volume. Where a second band is nearly level at the same wavevector, the mean includes the element with it too, which may be zero by symmetry. In the Born approximation the rate of scattering between them goes as its square. It isn't a mobility, and says nothing of scattering between other states. It's left out where the dopant mixes them strongly with further levels. Levels are from the doped cell's valence edge, and their ranges are over the k-points that were run. The dopant's own are the states with over a quarter of their weight on it, within the energies that were looked at.", "known_error": "The masses missed our check against measured plasma energies: for 10 pairs of host and dopant, HSE06's median error was 32%, and the meta-GGAs' 19 to 34%. In HSE06, Mo in In₂O₃ got no mass, and counts as a miss. P in Ge was within 1%, Sn in In₂O₃ about 10% too light, C in GaAs 45% too heavy, and Nb in SrTiO₃ 65% too light. Two labs' masses for Al in ZnO themselves differ by a factor of 1.8. The rise of the absorption edge, or of the Fermi level over the valence edge, missed our check: for 10 donors in oxides and GaN, HSE06's was always above the measured one, by a median of 0.24 eV, or 82%, and the meta-GGAs' by 0.23 to 0.29 eV. It had the right order in 39 of the 41 pairs of one lab's samples that differ by over 0.05 eV. The gap's narrowing by carriers missed our check: for Si in β-Ga₂O₃ and Zn in GaAs, HSE06 gave only about 12% of that inferred from measurements, and the meta-GGAs about 5%. In our tests on F in ZnO and Al in Si, a cutoff of 620 eV with finer grids moved the meta-GGAs' change of gap, Fermi level and mass by at most 1%. For Al in 54 atoms of Si, a finer k-mesh moved HSE06's by 3%, 1% and under 1%. The array's shape matters. For 147 dopants in two shapes of cell, scaled to one concentration, r²SCAN's change of gap differed by a median of 0.012 eV (28% of it), and for one in ten by over 0.04 eV, or more than its own size. Between two shapes of cell, for 120 donors and acceptors in r²SCAN, the dopant's effect on the Fermi level differed by a median of 0.006 eV (2% of its depth), and for one in ten by over 0.04 eV (9%). Its effect on the mass differed by under 4% of the mass for nine in ten. ", "r²SCAN, a meta-GGA": {"k_mesh": "3×3×3, through Γ", "spin": "It was started with a moment, and lost it.", "outcome": "Each dopant gives 1 free hole to the host's valence band, or 4.5×10²⁰ cm⁻³.", "undoped_gap_eV": 1.211, "gap_change_eV": -0.102, "conduction_edge": {"shift_eV": 0.025, "weight_kept_percent": 100, "on_the_dopant_percent": 1.0}, "valence_edge": {"shift_eV": 0.127, "weight_kept_percent": 86, "on_the_dopant_percent": 14.0, "split_between": [{"shift_eV": -0.405, "weight_percent": 12}, {"shift_eV": 0.127, "weight_percent": 86}]}, "free_holes": {"with_the_dopant": {"fermi_level_below_the_valence_edge_eV": 0.099, "fermi_level_below_the_conduction_edge_eV": 1.208, "optical_mass_in_electron_masses": 0.667, "unscreened_plasma_energy_eV": 0.966}, "undoped_in_a_uniform_background": {"gap_change_eV": 0.014, "fermi_level_below_the_valence_edge_eV": 0.126, "absorption_edge's_rise_eV": 0.247, "optical_mass_in_electron_masses": 0.607, "unscreened_plasma_energy_eV": 1.01}, "undoped_with_rigid_bands": {"fermi_level_below_the_valence_edge_eV": 0.126, "absorption_edge's_rise_eV": 0.234, "optical_mass_in_electron_masses": 0.604, "unscreened_plasma_energy_eV": 1.02, "states_at_the_fermi_level_per_eV_cm3": 5.4e+21}, "rigid_bands'_change_with_spin_orbit_coupling": {"fermi_level's_depth_eV": 0.107, "optical_mass_percent": 9}}, "band_at_the_fermi_surface": {"slope_over_the_undoped_band's": 0.91, "at_each_pair_of_k_points": [0.94, 0.91, 0.91, 0.88], "with_only_the_seven_nearest_put_down_to_the_array": 0.84, "with_the_array's_own_slowing": 0.72, "weight_kept_percent": 70, "on_the_dopant_percent": 18.0, "mostly_in_its_shell": "d", "on_the_replaced_atom_when_undoped_percent": 0.5}, "scattering_potential_for_holes_eV_ang3": 120.0, "dopant's_own_levels": [{"shell": "d", "lies": "in the valence band", "mean_eV": -0.32, "range_eV": [-0.53, -0.27], "filled_percent": 100, "on_the_dopant_percent": 30}], "energies_looked_at_eV": [-1.2, 3.4], "notes": ["It may also have a state with a moment, as another method does. Their energies weren't compared.", "The mass with the dopant is rough, and may change much with the cell, since the band keeps only 70% of its weight at the sampled k-points."]}, "TASK, a meta-GGA made for band gaps": {"k_mesh": "3×3×3, through Γ", "spin": "It was started with a moment, and the array's moments are all parallel. An edge's level is the two spins' mean.", "outcome": "Each dopant gives 1 free hole to the host's valence band, or 4.5×10²⁰ cm⁻³.", "moment_bohr_magnetons": {"in_the_dopant's_sphere": 0.13, "in_its_neighbours'": 0.15}, "undoped_gap_eV": 1.994, "gap_change_eV": -0.126, "conduction_edge": {"shift_eV": 0.021, "weight_kept_percent": 100, "on_the_dopant_percent": 0.9, "minority_spin_over_majority_eV": 0.0}, "valence_edge": {"shift_eV": 0.147, "weight_kept_percent": 78, "on_the_dopant_percent": 16.0, "split_in_the_minority_spin_between": [{"shift_eV": -0.353, "weight_percent": 20}, {"shift_eV": 0.177, "weight_percent": 78}], "minority_spin_over_majority_eV": 0.06}, "free_holes": {"with_the_dopant": {"fermi_level_below_the_valence_edge_eV": 0.087, "fermi_level_below_the_conduction_edge_eV": 1.955, "optical_mass_in_electron_masses": 0.716, "unscreened_plasma_energy_eV": 0.933}, "undoped_in_a_uniform_background": {"fermi_level_below_the_valence_edge_eV": 0.127, "absorption_edge's_rise_eV": 0.242, "optical_mass_in_electron_masses": 0.613, "unscreened_plasma_energy_eV": 1.01}, "undoped_with_rigid_bands": {"fermi_level_below_the_valence_edge_eV": 0.127, "absorption_edge's_rise_eV": 0.226, "optical_mass_in_electron_masses": 0.61, "unscreened_plasma_energy_eV": 1.01, "states_at_the_fermi_level_per_eV_cm3": 5.4e+21}}, "band_at_the_fermi_surface": {"slope_over_the_undoped_band's": 0.87, "at_each_pair_of_k_points": [0.91, 0.88, 0.88, 0.85], "with_only_the_seven_nearest_put_down_to_the_array": 0.79, "with_the_array's_own_slowing": 0.67, "weight_kept_percent": 65, "on_the_dopant_percent": 22.0, "mostly_in_its_shell": "d", "on_the_replaced_atom_when_undoped_percent": 0.5}, "dopant's_own_levels": [{"shell": "d", "lies": "in the valence band", "spin": "majority", "mean_eV": -0.35, "range_eV": [-0.58, -0.3], "filled_percent": 100, "on_the_dopant_percent": 29}, {"shell": "d", "lies": "in the valence band", "spin": "minority", "mean_eV": -0.18, "range_eV": [-0.5, -0.09], "filled_percent": 88, "on_the_dopant_percent": 35}], "energies_looked_at_eV": [-1.2, 4.0], "notes": ["The mass with the dopant is rough, and may change much with the cell, since the band keeps only 59% of its weight at the sampled k-points."]}, "LAK, a meta-GGA made for gaps and bonding": {"k_mesh": "3×3×3, through Γ", "spin": "It was started with a moment, and the array's moments are all parallel. An edge's level is the two spins' mean.", "outcome": "Each dopant gives 1 free hole to the host's valence band, or 4.5×10²⁰ cm⁻³.", "undoped_gap_eV": 1.411, "gap_change_eV": -0.115, "conduction_edge": {"shift_eV": 0.021, "weight_kept_percent": 100, "on_the_dopant_percent": 1.0, "minority_spin_over_majority_eV": 0.0}, "valence_edge": {"shift_eV": 0.136, "weight_kept_percent": 83, "on_the_dopant_percent": 15.0, "split_in_the_minority_spin_between": [{"shift_eV": -0.382, "weight_percent": 15}, {"shift_eV": 0.143, "weight_percent": 83}], "minority_spin_over_majority_eV": 0.013}, "free_holes": {"with_the_dopant": {"fermi_level_below_the_valence_edge_eV": 0.096, "fermi_level_below_the_conduction_edge_eV": 1.392, "optical_mass_in_electron_masses": 0.681, "unscreened_plasma_energy_eV": 0.956}, "undoped_in_a_uniform_background": {"gap_change_eV": 0.007, "fermi_level_below_the_valence_edge_eV": 0.125, "absorption_edge's_rise_eV": 0.238, "optical_mass_in_electron_masses": 0.612, "unscreened_plasma_energy_eV": 1.01}, "undoped_with_rigid_bands": {"fermi_level_below_the_valence_edge_eV": 0.126, "absorption_edge's_rise_eV": 0.231, "optical_mass_in_electron_masses": 0.61, "unscreened_plasma_energy_eV": 1.01, "states_at_the_fermi_level_per_eV_cm3": 5.5e+21}}, "band_at_the_fermi_surface": {"slope_over_the_undoped_band's": 0.9, "at_each_pair_of_k_points": [0.93, 0.9, 0.9, 0.87], "with_only_the_seven_nearest_put_down_to_the_array": 0.82, "with_the_array's_own_slowing": 0.7, "weight_kept_percent": 68, "on_the_dopant_percent": 20.0, "mostly_in_its_shell": "d", "on_the_replaced_atom_when_undoped_percent": 0.5}, "scattering_potential_for_holes_eV_ang3": 130.0, "dopant's_own_levels": [{"shell": "d", "lies": "in the valence band", "spin": "majority", "mean_eV": -0.32, "range_eV": [-0.54, -0.27], "filled_percent": 100, "on_the_dopant_percent": 31}, {"shell": "d", "lies": "in the valence band", "spin": "minority", "mean_eV": -0.25, "range_eV": [-0.52, -0.13], "filled_percent": 96, "on_the_dopant_percent": 31}], "energies_looked_at_eV": [-1.2, 3.5], "notes": ["The mass with the dopant is rough, and may change much with the cell, since the band keeps only 66% of its weight at the sampled k-points."]}, "no_result": {"HSE06": "It wasn't run in this cell."}}, "run_times": ["PBEsol relaxation of a doped cell in VASP, 6 runs (64 atoms): 301 to 726 s each on 16 vCPUs (AMD EPYC, Intel Xeon).", "r²SCAN relaxation of a doped cell in VASP, 4 runs (64 atoms): 750 to 9,826 s each on 32 vCPUs (AMD EPYC, Intel Xeon).", "r²SCAN bands of the doped cell in VASP, 2 runs (64 atoms): 1,868 to 1,904 s each on 32 vCPUs (AMD EPYC).", "r²SCAN bands of the undoped cell in VASP (64 atoms): 1,071 s on 32 vCPUs (AMD EPYC).", "r²SCAN bands of the undoped cell with carriers in a uniform background in VASP (64 atoms): 1,474 s on 32 vCPUs (AMD EPYC).", "TASK bands of the doped cell in VASP (64 atoms): 6,845 s on 32 vCPUs (Intel Xeon).", "TASK bands of the undoped cell in VASP (64 atoms): 913 s on 32 vCPUs (Intel Xeon).", "TASK bands of the undoped cell with carriers in a uniform background in VASP (64 atoms): 811 s on 32 vCPUs (AMD EPYC).", "LAK bands of the doped cell in VASP (64 atoms): 1,816 s on 32 vCPUs (Intel Xeon).", "LAK bands of the undoped cell in VASP (64 atoms): 4,681 s on 32 vCPUs (AMD EPYC).", "LAK bands of the undoped cell with carriers in a uniform background in VASP (64 atoms): 1,619 s on 32 vCPUs (AMD EPYC).", "r²SCAN stress of the doped cell in VASP (64 atoms): 1,366 s on 32 vCPUs (Intel Xeon).", "r²SCAN stress of the undoped cell in VASP (64 atoms): 700 s on 32 vCPUs (AMD EPYC)."]}